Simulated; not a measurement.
{"formula": "Mg2CuAu4", "space_group": "I4/mmm", "property": "optical response and colour of a metal", "method": {"name": "r²SCAN", "program": "dft", "known_error": "In our tests on 21 metals, its reflectance near 633 nm missed the measured one by 4 percentage points in the median, but by 19 to 28 in copper, TiN and AuAl₂, and in an earlier test by 38 in VN."}, "notes": ["The spectrum is that of independent particles, without local fields or spin–orbit coupling. The free electrons' damping isn't calculated, but taken as 0.1 eV. The transitions between bands are smeared by 0.1 eV, and their lifetimes, which would smooth peaks and dips, are left out.", "A reflectance is a flat surface's at normal incidence, and the colour is that of its mirror reflection in daylight. They and ε are means over polarisations. The film is free-standing and has that mean ε, and the sunlight is AM1.5G. The sphere is far smaller than the wavelength, and a value for a range is a mean over photon energy.", "r²SCAN puts the filled d bands of Au too high, so any transitions from them begin too low, in a true metal by some tenths of an eV.", "The lowest plasmon is taken as the first energy at which ε₁ rises through zero with an ε₂ under 2, or under 5 if that zero is sharp."], "structure": {"cell": {"a": 5.674, "c": 7.69}, "sites": [["Mg", "4c", 0, 0.5, 0], ["Cu", "2a", 0, 0, 0], ["Au", "8f", 0.25, 0.25, 0.25]], "relaxed_in": "r²SCAN", "starting_structure": "a calculated one from the Alexandria database"}, "values": {"unscreened_plasma_energy_of_free_electrons_eV": 6.4, "least_unscreened_plasma_energy_over_polarisations_eV": 6.11, "polarisation_of_plasmon_and_onset": "none, as they are those of the mean ε", "lowest_plasmon_eV": null, "interband_onset_eV": null, "reflectance_percent": {"450 nm": 67, "550 nm": 72, "633 nm": 74, "650 nm": 75}, "permittivity_at_633_nm": {"ε1": -15, "ε2": 13}, "interband_ε2": {"0.5 eV": 125, "0.75 eV": 72, "1 eV": 41, "1.25 eV": 22, "1.5 eV": 17, "2 eV": 12, "3 eV": 6.1, "5 eV": 4.3}, "plasmonic_quality_−ε1/ε2_at_633_nm": 1.2, "colour_CIELAB": {"L*": 88, "a*": 0, "b*": 4, "C*": 4}, "sunlight_absorbed_by_an_opaque_piece_percent": 23, "daylight_through_a_10_nm_film_percent": 31, "width_of_hyperbolic_range_eV": 0.0, "absorption_of_a_small_sphere_in_water_um2_per_um3": {"400 to 700 nm": 22, "700 to 1350 nm": 2.8}, "mean_interband_ε2_from_800_to_2500_nm": 50}, "ground_state": {"method": "r²SCAN", "program": "dft", "energy_above_hull_meV_per_atom": 67, "magnetic_order": "none"}, "notes_on_the_results": {"notes": ["The free electrons' plasma energy is 6.40 eV (6.5 across c and 6.1 along c). The mean ε₁ first rises through zero at 8.36 eV, but with an ε₂ of 2.1 that is too damped to count as a plasmon. With such a loss a zero counts only if its width is under a fifth of its energy, and this one's width is more than that energy. The mean ε has no plasmon up to 21 eV.", "Up to 8 eV, the mean ε₂ of the transitions between bands has a local peak of 124 at 0.5 eV. It is already over 1 at 0.3 eV, the lowest energy that is looked at, so no onset is given.", "At 633 nm, by axis, ε is −18 + 12i across c and −9.2 + 14i along c. Depending on the polarisation, it reflects 79% across c and 64% along c, a contrast of 15 points.", "The absorption of a small sphere of it in water has no strong, clear peak between 0.5 and 5 eV, but rises to 98 μm² per μm³ by 5 eV. The sphere's plasmon needs ε₁ near −3.5 and a small ε₂.", "From 4.28 eV to 4.99 eV, ε₁ is negative for one polarisation and positive for another, and that is the widest of several such stretches. But to count as hyperbolic it has to be larger in size than ε₂ in both, and no such range is 0.05 eV wide. Within that stretch it comes nearest at 4.80 eV, where ε is −2.2 + 4.2i across c and 0.35 + 4.7i along c."]}, "run_times": {"this_property": ["r²SCAN single point with independent-particle optics (7 atoms, 8×8×8 k-mesh, 96 bands, k·p interpolation between the k-points): 62 s on 4 vCPUs (AMD EPYC)."]}}